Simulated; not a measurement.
{"material": "TiS on GaAs(001)", "family": "metallic compounds on III–V and II–VI semiconductors", "design": {"semiconductor": "GaAs", "face": "(001)", "contact": "TiS"}, "name": "TiS on GaAs(001)", "semiconductor": "GaAs", "semiconductor_face": "(001)", "contact": "TiS", "contact_structure": "relaxed from COD 9008918", "contact_space_group": "P6_3/mmc", "spin": "none, so any magnetic order is left out", "terminating_element": null, "segregated_element": null, "method": "Periodic cells of alternating semiconductor and contact, each with two interfaces and its own orientation of the contact, which takes the strain. The learned potential PET-MAD chose each cell's endings and arrangement. Our DFT code then relaxed all but the semiconductor's middle in r²SCAN (PAW, 480 eV). A barrier joins r²SCAN's Fermi level to the bulk's HSE06 band edges through the electrostatic potential in that middle, with spin–orbit coupling in the valence edge. It and the interface energy are means of the cell's two interfaces. The interface energy is against the bulk semiconductor and the strained contact, whose strain energy is the learned potential's, at the chemical potentials given, which are in the middle of any range that is left free, and against the pure element for any added atoms. That with no reservoir has each cell at the potentials that favour it least, of those that the two crystals allow. A relaxation has settled once its forces are under 0.12 eV/Å and the next step promises under 0.03 eV, or once they are under 0.35 eV/Å and two steps have gained under 0.03 eV.", "check_against_measurements": {"summary": "This method failed its comparison with measurements on such contacts. Against 47 published barriers of cleanly laid contacts on III–V crystals, nearly all pure metals and two on an antimony-covered face, it was 0.30 eV off (root mean square), and 0.19 eV too low on average. The difference between two contacts on one crystal was 0.22 eV off, which is worse than the 0.17 eV of predicting none, though the difference between two semiconductors under one metal did beat that. These compounds, the ordered alloys and interface energies are unchecked. So these values are this method's, and aren't known to be a real contact's.", "properties": {}}, "notes": ["arsenic's chemical potential is against its layers as r²SCAN relaxed them, which lie much further apart than in grey arsenic", "every interface is clean and at 0 K; the search lets the outer 3 to 4 Å of each crystal mix, which for a reactive metal can take up most or all of the contact, as that may be only 11 Å thick", "the search is short and can miss the lowest arrangement, and the barriers have no image lowering or band bending", "the k-mesh is shifted to leave out the zone's centre, so states at a band's very edge aren't sampled; a negative barrier means that the Fermi level lies in the band, and its size is rough", "VASP supplied the band edges' small steps from the k-mesh to the true extrema, and the spin–orbit shift"], "electron_barrier_eV": 0.74, "hole_barrier_eV": 0.49, "hse06_band_gap_eV": 1.23, "interface_energy_J_per_m2": 0.81, "interface_energy_with_no_reservoir_J_per_m2": 2.41, "values_are": "means over the cells", "cells_without_a_result": 0, "barrier_standard_error_eV": 0.1, "barrier_standard_error_is": "from the 0.14 eV by which such a contact's cells usually scatter", "chemical_potentials_against_the_elements_eV": {"Ga": -0.45, "As": -0.45, "Ti": -1.59, "S": -1.59}, "cells": [{"contact_face": "(0001)", "contact_strains_percent": [4.1, 0.2], "area_angstrom2": 48.2, "formula": "As21Ga24S30Ti25", "electron_barrier_eV": 0.65, "hole_barrier_eV": 0.58, "interface_energy_J_per_m2": 0.74, "k_mesh": [6, 4, 1], "largest_force_eV_per_angstrom": 0.09, "relaxation_settled": true, "thickest_mixed_layer_angstrom": 0.0, "contact_atoms": 55, "contact_atoms_over_3.6_angstrom_from_the_semiconductors": 43, "structure_from_the_learned_potential": {"lattice_angstrom": [[4.01, 4.01, 0.0], [-8.019, 4.01, 0.0], [-5.59, 0.038, 39.404]], "species": ["S", "S", "S", "S", "S", "Ti", "Ti", "Ti", "Ti", "Ti", "S", "S", "S", "S", "S", "Ga", "Ga", "Ga", "As", "As", "As", "Ga", "Ga", "Ga", "As", "As", "As", "Ga", "Ga", "Ga", "As", "As", "As", "Ga", "Ga", "Ga", "As", "As", "As", "Ga", "Ga", "Ga", "As", "As", "As", "Ga", "Ga", "Ga", "As", "As", "As", "Ga", "Ga", "Ga", "As", "As", "As", "Ga", "Ga", "Ga", "S", "S", "S", "S", "S", "Ti", "Ti", "Ti", "Ti", "Ti", "S", "S", "S", "S", "S", "Ti", "Ti", "Ti", "Ti", "Ti", "S", "S", "S", "S", "S", "Ti", "Ti", "Ti", "Ti", "Ti", "S", "S", "S", "S", "S", "Ti", "Ti", "Ti", "Ti", "Ti"], "cartesian_positions_angstrom": [[2.721, 2.763, -15.037], [-6.084, 3.558, -15.019], [-0.504, 1.967, -15.002], [-2.881, 4.362, -14.978], [0.302, 5.172, -14.973], [-6.634, 5.413, -13.451], [-3.46, 6.25, -13.411], [2.162, 4.569, -13.391], [-4.258, 3.051, -13.363], [-1.022, 3.804, -13.343], [0.026, 0.073, -12.008], [-2.384, 2.418, -11.966], [-1.619, 5.699, -11.966], [0.854, 3.202, -11.935], [-4.798, 4.969, -11.933], [-6.021, 5.994, -10.049], [-2.778, 2.039, -9.663], [-1.23, 5.958, -9.659], [2.045, 3.986, -8.588], [-6.05, 4.011, -8.582], [-2.006, 4.0, -8.451], [0.04, 3.935, -7.089], [-4.045, 4.08, -7.086], [-4.014, 8.014, -7.11], [-4.017, 6.042, -5.655], [0.008, 1.971, -5.658], [-4.009, 2.002, -5.714], [-2.005, 2.005, -4.253], [-2.005, 6.015, -4.253], [-6.015, 6.015, -4.253], [-2.005, 4.01, -2.835], [-6.015, 4.01, -2.835], [2.005, 4.01, -2.835], [0.0, 0.0, -1.418], [0.0, 4.01, -1.418], [-4.01, 4.01, -1.418], [0.0, 2.005, 0.0], [0.0, 6.015, 0.0], [-4.01, 6.015, 0.0], [-2.005, 6.015, 1.418], [2.005, 2.005, 1.418], [-2.005, 2.005, 1.418], [-6.015, 4.01, 2.835], [2.005, 4.01, 2.835], [-2.005, 4.01, 2.835], [0.0, 4.01, 4.253], [-4.01, 4.01, 4.253], [0.0, 0.0, 4.253], [-0.033, 6.022, 5.655], [-3.981, 6.006, 5.658], [-0.001, 2.005, 5.714], [-2.081, 2.047, 7.085], [-2.006, 6.023, 7.112], [-5.943, 5.981, 7.09], [2.009, 4.018, 8.45], [-2.013, 4.05, 8.583], [-5.999, 3.976, 8.587], [0.052, 3.241, 9.658], [-0.042, 0.781, 9.662], [-3.996, 4.022, 10.049], [-2.97, 2.804, 11.935], [-5.21, 5.169, 11.931], [-0.418, 0.386, 11.964], [0.31, 3.632, 11.965], [-2.084, 5.996, 12.012], [2.203, 3.033, 13.345], [-1.048, 2.257, 13.366], [-6.579, 3.863, 13.395], [-0.24, 5.471, 13.412], [-3.418, 4.636, 13.456], [0.835, 1.711, 14.971], [1.646, 4.893, 14.974], [-3.98, 6.527, 14.999], [-1.56, 4.085, 15.014], [-4.775, 3.299, 15.034], [-3.415, 4.666, 16.55], [-0.195, 5.438, 16.553], [2.183, 3.057, 16.542], [-6.645, 3.876, 16.548], [-1.008, 2.232, 16.544], [-2.866, 2.796, 18.129], [0.337, 3.594, 18.133], [-5.276, 5.212, 18.125], [-2.063, 6.013, 18.124], [-0.469, 0.393, 18.131], [-3.42, 4.658, 19.697], [-0.213, 5.456, 19.704], [2.194, 3.052, 19.702], [-6.626, 3.858, 19.696], [-1.015, 2.246, 19.706], [-1.573, 4.1, 21.276], [1.642, 4.9, 21.278], [-3.968, 6.514, 21.268], [-4.778, 3.304, 21.271], [0.847, 1.697, 21.273], [-3.443, 4.674, 22.856], [-0.225, 5.455, 22.852], [2.214, 3.045, 22.862], [-6.63, 3.862, 22.863], [-0.997, 2.234, 22.852]]}, "structure_relaxed_in_r2scan": {"lattice_angstrom": [[4.01, 4.01, 0.0], [-8.019, 4.01, 0.0], [-5.591, 0.046, 39.459]], "species": ["S", "S", "S", "S", "S", "Ti", "Ti", "Ti", "Ti", "Ti", "S", "S", "S", "S", "S", "Ga", "Ga", "Ga", "As", "As", "As", "Ga", "Ga", "Ga", "As", "As", "As", "Ga", "Ga", "Ga", "As", "As", "As", "Ga", "Ga", "Ga", "As", "As", "As", "Ga", "Ga", "Ga", "As", "As", "As", "Ga", "Ga", "Ga", "As", "As", "As", "Ga", "Ga", "Ga", "As", "As", "As", "Ga", "Ga", "Ga", "S", "S", "S", "S", "S", "Ti", "Ti", "Ti", "Ti", "Ti", "S", "S", "S", "S", "S", "Ti", "Ti", "Ti", "Ti", "Ti", "S", "S", "S", "S", "S", "Ti", "Ti", "Ti", "Ti", "Ti", "S", "S", "S", "S", "S", "Ti", "Ti", "Ti", "Ti", "Ti"], "cartesian_positions_angstrom": [[2.71, 2.739, -15.016], [-6.087, 3.548, -15.01], [-0.498, 1.945, -15.003], [-2.883, 4.354, -14.986], [0.314, 5.152, -14.981], [-6.667, 5.37, -13.413], [-3.455, 6.232, -13.407], [2.166, 4.561, -13.377], [-4.248, 3.031, -13.365], [-1.017, 3.787, -13.352], [0.017, 0.041, -11.953], [-2.385, 2.41, -11.949], [-1.614, 5.683, -11.96], [0.847, 3.194, -11.889], [-4.798, 4.953, -11.91], [-5.982, 6.041, -10.055], [-2.772, 2.048, -9.651], [-1.218, 5.965, -9.662], [2.041, 4.005, -8.55], [-6.054, 4.029, -8.594], [-2.003, 4.013, -8.438], [0.03, 3.939, -7.074], [-4.048, 4.094, -7.091], [-4.0, 8.025, -7.108], [-4.017, 6.049, -5.653], [0.009, 1.975, -5.648], [-4.013, 2.012, -5.709], [-2.005, 2.005, -4.253], [-2.005, 6.015, -4.253], [-6.015, 6.015, -4.253], [-2.005, 4.01, -2.835], [-6.015, 4.01, -2.835], [2.005, 4.01, -2.835], [0.0, 0.0, -1.418], [0.0, 4.01, -1.418], [-4.01, 4.01, -1.418], [0.0, 2.005, 0.0], [0.0, 6.015, 0.0], [-4.01, 6.015, 0.0], [-2.005, 6.015, 1.418], [2.005, 2.005, 1.418], [-2.005, 2.005, 1.418], [-6.015, 4.01, 2.835], [2.005, 4.01, 2.835], [-2.005, 4.01, 2.835], [0.0, 4.01, 4.253], [-4.01, 4.01, 4.253], [0.0, 0.0, 4.253], [-0.039, 6.022, 5.65], [-3.983, 6.007, 5.645], [-0.011, 2.009, 5.707], [-2.093, 2.047, 7.086], [-2.014, 6.009, 7.103], [-5.948, 5.987, 7.071], [1.994, 4.012, 8.433], [-2.029, 4.054, 8.586], [-6.017, 3.977, 8.544], [0.042, 3.229, 9.654], [-0.05, 0.774, 9.643], [-4.042, 3.983, 10.045], [-2.959, 2.799, 11.889], [-5.206, 5.18, 11.879], [-0.412, 0.39, 11.939], [0.322, 3.627, 11.947], [-2.053, 6.008, 11.937], [2.215, 3.038, 13.336], [-1.044, 2.257, 13.354], [-6.57, 3.86, 13.361], [-0.228, 5.47, 13.393], [-3.372, 4.668, 13.396], [0.849, 1.703, 14.962], [1.647, 4.901, 14.972], [-3.961, 6.525, 14.986], [-1.555, 4.095, 14.995], [-4.753, 3.318, 14.998], [-3.414, 4.662, 16.569], [-0.207, 5.455, 16.558], [2.198, 3.053, 16.538], [-6.622, 3.852, 16.554], [-1.002, 2.233, 16.542], [-2.864, 2.795, 18.139], [0.341, 3.595, 18.138], [-5.274, 5.208, 18.141], [-2.062, 6.01, 18.148], [-0.46, 0.389, 18.137], [-3.424, 4.648, 19.716], [-0.197, 5.456, 19.721], [2.195, 3.054, 19.718], [-6.625, 3.86, 19.721], [-1.012, 2.242, 19.716], [-1.566, 4.101, 21.291], [1.65, 4.905, 21.3], [-3.966, 6.512, 21.298], [-4.774, 3.303, 21.297], [0.847, 1.702, 21.302], [-3.422, 4.656, 22.882], [-0.221, 5.457, 22.871], [2.208, 3.046, 22.897], [-6.632, 3.857, 22.899], [-1.012, 2.248, 22.884]]}}, {"contact_face": "(0001)", "contact_strains_percent": [0.2, -3.6], "area_angstrom2": 80.4, "formula": "As35Ga40S54Ti45", "electron_barrier_eV": 0.83, "hole_barrier_eV": 0.4, "interface_energy_J_per_m2": 0.88, "k_mesh": [6, 2, 1], "largest_force_eV_per_angstrom": 0.062, "relaxation_settled": true, "thickest_mixed_layer_angstrom": 0.0, "contact_atoms": 99, "contact_atoms_over_3.6_angstrom_from_the_semiconductors": 79, "structure_from_the_learned_potential": {"lattice_angstrom": [[4.01, 4.01, 0.0], [-12.029, 8.019, 0.0], [3.769, -1.126, 39.964]], "species": ["S", "S", "S", "S", "S", "S", "S", "S", "S", "Ti", "Ti", "Ti", "Ti", "Ti", "Ti", "Ti", "Ti", "Ti", "S", "S", "S", "S", "S", "S", "S", "S", "S", "Ga", "Ga", "Ga", "Ga", "Ga", "As", "As", "As", "As", "As", "Ga", "Ga", "Ga", "Ga", "Ga", "As", "As", "As", "As", "As", "Ga", "Ga", "Ga", "Ga", "Ga", "As", "As", "As", "As", "As", "Ga", "Ga", "Ga", "Ga", "Ga", "As", "As", "As", "As", "As", "Ga", "Ga", "Ga", "Ga", "Ga", "As", "As", "As", "As", "As", "Ga", "Ga", "Ga", "Ga", "Ga", "As", "As", "As", "As", "As", "Ga", "Ga", "Ga", "Ga", "Ga", "As", "As", "As", "As", "As", "Ga", "Ga", "Ga", "Ga", "Ga", "S", "S", "S", "S", "S", "S", "S", "S", "S", "Ti", "Ti", "Ti", "Ti", "Ti", "Ti", "Ti", "Ti", "Ti", "S", "S", "S", "S", "S", "S", "S", "S", "S", "Ti", "Ti", "Ti", "Ti", "Ti", "Ti", "Ti", "Ti", "Ti", "S", "S", "S", "S", "S", "S", "S", "S", "S", "Ti", "Ti", "Ti", "Ti", "Ti", "Ti", "Ti", "Ti", "Ti", "S", "S", "S", "S", "S", "S", "S", "S", "S", "Ti", "Ti", "Ti", "Ti", "Ti", "Ti", "Ti", "Ti", "Ti"], "cartesian_positions_angstrom": [[-5.816, 7.135, -15.155], [-8.946, 6.262, -15.152], [-1.361, 2.686, -15.147], [1.764, 3.577, -15.142], [-11.169, 8.486, -15.134], [-2.687, 8.027, -15.133], [-3.594, 4.896, -15.13], [-8.056, 9.387, -15.134], [-0.484, 5.804, -15.127], [1.34, 5.377, -13.511], [-6.254, 8.935, -13.509], [-7.154, 5.827, -13.504], [-4.009, 6.688, -13.497], [0.432, 2.271, -13.481], [-9.387, 8.066, -13.476], [-1.813, 4.45, -13.463], [-8.485, 11.192, -13.452], [-4.912, 3.578, -13.436], [-4.448, 8.504, -12.067], [-7.575, 7.622, -12.056], [0.014, 4.07, -12.036], [-5.38, 5.43, -12.015], [-6.65, 10.705, -12.013], [-9.806, 9.862, -11.989], [-2.233, 6.247, -11.985], [-0.871, 1.006, -11.967], [-3.106, 3.12, -11.954], [-2.019, 1.99, -10.028], [-6.841, 10.076, -9.708], [-5.188, 5.941, -9.69], [-9.311, 9.976, -9.684], [-2.724, 6.036, -9.677], [-6.01, 8.014, -8.615], [1.96, 4.019, -8.569], [-1.955, 3.978, -8.568], [-5.993, 3.998, -8.466], [-10.047, 8.009, -8.47], [-7.99, 7.946, -7.113], [-4.037, 8.088, -7.111], [-3.966, 3.934, -7.084], [-0.038, 0.07, -7.085], [-0.002, 4.004, -7.094], [-0.007, 2.03, -5.65], [-8.02, 6.013, -5.636], [-8.023, 10.021, -5.717], [0.008, 5.981, -5.65], [-4.005, 6.012, -5.716], [-6.015, 10.024, -4.253], [-2.005, 6.015, -4.253], [-6.015, 6.015, -4.253], [2.005, 2.005, -4.253], [-2.005, 2.005, -4.253], [-10.024, 8.019, -2.835], [-6.015, 4.01, -2.835], [-6.015, 8.019, -2.835], [2.005, 4.01, -2.835], [-2.005, 4.01, -2.835], [-4.01, 8.019, -1.418], [0.0, 4.01, -1.418], [-4.01, 4.01, -1.418], [-8.019, 8.019, -1.418], [0.0, 0.0, -1.418], [-8.019, 6.015, 0.0], [0.0, 6.015, 0.0], [-4.01, 6.015, 0.0], [-8.019, 10.024, 0.0], [0.0, 2.005, 0.0], [-2.005, 6.015, 1.418], [2.005, 2.005, 1.418], [-2.005, 2.005, 1.418], [-6.015, 6.015, 1.418], [-6.015, 10.024, 1.418], [-2.005, 8.019, 2.835], [2.005, 4.01, 2.835], [-2.005, 4.01, 2.835], [-6.015, 8.019, 2.835], [-10.024, 8.019, 2.835], [0.0, 4.01, 4.253], [-8.019, 8.019, 4.253], [0.0, 0.0, 4.253], [-4.01, 4.01, 4.253], [-4.01, 8.019, 4.253], [-0.032, 6.021, 5.649], [-8.023, 10.024, 5.636], [0.001, 2.01, 5.717], [-3.981, 6.006, 5.65], [-8.021, 6.01, 5.715], [-2.006, 6.022, 7.096], [-2.081, 2.05, 7.082], [-5.943, 5.978, 7.084], [-6.09, 10.058, 7.109], [-9.954, 10.0, 7.116], [-6.01, 8.005, 8.465], [2.009, 4.04, 8.466], [-1.98, 7.976, 8.567], [-2.02, 4.058, 8.57], [-10.027, 8.02, 8.616], [-4.038, 8.744, 9.674], [0.044, 3.3, 9.68], [-7.952, 7.198, 9.688], [-0.062, 0.833, 9.705], [-4.0, 4.03, 10.029], [-5.128, 5.116, 11.946], [-3.016, 2.881, 11.966], [-4.247, 8.253, 11.981], [0.16, 3.796, 11.984], [-0.682, 0.64, 12.008], [-7.439, 7.39, 12.011], [-2.069, 6.004, 12.033], [-9.632, 9.582, 12.056], [-6.504, 10.466, 12.068], [-5.586, 6.921, 13.434], [-1.17, 2.475, 13.452], [-2.45, 7.833, 13.461], [1.954, 3.378, 13.475], [-0.271, 5.583, 13.479], [-8.695, 6.018, 13.496], [-7.837, 9.16, 13.502], [-10.946, 8.262, 13.51], [-3.378, 4.679, 13.508], [-3.802, 6.503, 15.122], [0.633, 2.047, 15.129], [-6.904, 5.604, 15.127], [-6.025, 8.706, 15.129], [1.534, 5.159, 15.13], [-1.576, 4.256, 15.136], [-4.696, 3.37, 15.141], [-8.272, 10.955, 15.148], [-9.144, 7.825, 15.151], [-5.592, 6.924, 16.734], [-2.481, 7.816, 16.739], [-7.822, 9.152, 16.743], [-8.71, 6.024, 16.737], [1.961, 3.364, 16.74], [-10.952, 8.267, 16.741], [-0.258, 5.584, 16.743], [-1.151, 2.466, 16.739], [-3.374, 4.7, 16.737], [-5.172, 5.123, 18.362], [-2.056, 6.014, 18.363], [-7.396, 7.351, 18.357], [-4.279, 8.242, 18.362], [-9.627, 9.58, 18.358], [-6.505, 10.472, 18.357], [0.169, 3.785, 18.364], [-0.721, 0.667, 18.361], [-2.949, 2.896, 18.361], [-5.599, 6.925, 19.98], [-2.481, 7.815, 19.982], [-7.826, 9.153, 19.978], [-8.716, 6.036, 19.978], [1.971, 3.358, 19.981], [-10.947, 8.261, 19.979], [-0.256, 5.585, 19.983], [-1.148, 2.467, 19.982], [-3.374, 4.694, 19.983], [-3.802, 6.494, 21.603], [-4.693, 3.371, 21.605], [-6.027, 8.727, 21.597], [-6.918, 5.606, 21.6], [-8.257, 10.95, 21.599], [-9.148, 7.834, 21.6], [1.545, 5.155, 21.601], [0.653, 2.037, 21.601], [-1.573, 4.263, 21.604], [-5.602, 6.937, 23.224], [-2.487, 7.82, 23.223], [-7.822, 9.154, 23.222], [-8.715, 6.039, 23.225], [1.973, 3.359, 23.225], [-10.95, 8.261, 23.227], [-0.245, 5.579, 23.228], [-1.144, 2.461, 23.23], [-3.372, 4.691, 23.222]]}, "structure_relaxed_in_r2scan": {"lattice_angstrom": [[4.01, 4.01, 0.0], [-12.029, 8.019, 0.0], [3.776, -1.11, 39.952]], "species": ["S", "S", "S", "S", "S", "S", "S", "S", "S", "Ti", "Ti", "Ti", "Ti", "Ti", "Ti", "Ti", "Ti", "Ti", "S", "S", "S", "S", "S", "S", "S", "S", "S", "Ga", "Ga", "Ga", "Ga", "Ga", "As", "As", "As", "As", "As", "Ga", "Ga", "Ga", "Ga", "Ga", "As", "As", "As", "As", "As", "Ga", "Ga", "Ga", "Ga", "Ga", "As", "As", "As", "As", "As", "Ga", "Ga", "Ga", "Ga", "Ga", "As", "As", "As", "As", "As", "Ga", "Ga", "Ga", "Ga", "Ga", "As", "As", "As", "As", "As", "Ga", "Ga", "Ga", "Ga", "Ga", "As", "As", "As", "As", "As", "Ga", "Ga", "Ga", "Ga", "Ga", "As", "As", "As", "As", "As", "Ga", "Ga", "Ga", "Ga", "Ga", "S", "S", "S", "S", "S", "S", "S", "S", "S", "Ti", "Ti", "Ti", "Ti", "Ti", "Ti", "Ti", "Ti", "Ti", "S", "S", "S", "S", "S", "S", "S", "S", "S", "Ti", "Ti", "Ti", "Ti", "Ti", "Ti", "Ti", "Ti", "Ti", "S", "S", "S", "S", "S", "S", "S", "S", "S", "Ti", "Ti", "Ti", "Ti", "Ti", "Ti", "Ti", "Ti", "Ti", "S", "S", "S", "S", "S", "S", "S", "S", "S", "Ti", "Ti", "Ti", "Ti", "Ti", "Ti", "Ti", "Ti", "Ti"], "cartesian_positions_angstrom": [[-5.822, 7.125, -15.147], [-8.949, 6.244, -15.144], [-1.37, 2.672, -15.128], [1.762, 3.575, -15.128], [-11.164, 8.475, -15.124], [-2.695, 8.022, -15.127], [-3.596, 4.891, -15.116], [-8.048, 9.373, -15.126], [-0.482, 5.791, -15.119], [1.321, 5.358, -13.473], [-6.255, 8.915, -13.479], [-7.153, 5.809, -13.487], [-4.004, 6.691, -13.493], [0.454, 2.262, -13.482], [-9.375, 8.053, -13.475], [-1.817, 4.452, -13.452], [-8.472, 11.179, -13.453], [-4.922, 3.571, -13.438], [-4.449, 8.488, -12.025], [-7.58, 7.612, -12.01], [-0.001, 4.039, -11.989], [-5.383, 5.418, -11.996], [-6.651, 10.697, -11.99], [-9.802, 9.851, -11.976], [-2.24, 6.243, -11.966], [-0.87, 0.992, -11.944], [-3.124, 3.115, -11.912], [-1.992, 2.03, -10.026], [-6.848, 10.08, -9.69], [-5.175, 5.954, -9.683], [-9.304, 9.976, -9.678], [-2.724, 6.046, -9.66], [-6.015, 8.02, -8.602], [1.958, 4.03, -8.58], [-1.96, 3.999, -8.536], [-5.99, 4.014, -8.464], [-10.044, 8.012, -8.465], [-7.992, 7.954, -7.107], [-4.036, 8.093, -7.11], [-3.979, 3.942, -7.071], [-0.036, 0.078, -7.088], [0.011, 4.014, -7.094], [-0.006, 2.036, -5.653], [-8.019, 6.017, -5.634], [-8.028, 10.027, -5.713], [0.007, 5.987, -5.648], [-4.005, 6.022, -5.709], [-6.015, 10.024, -4.253], [-2.005, 6.015, -4.253], [-6.015, 6.015, -4.253], [2.005, 2.005, -4.253], [-2.005, 2.005, -4.253], [-10.024, 8.019, -2.835], [-6.015, 4.01, -2.835], [-6.015, 8.019, -2.835], [2.005, 4.01, -2.835], [-2.005, 4.01, -2.835], [-4.01, 8.019, -1.418], [0.0, 4.01, -1.418], [-4.01, 4.01, -1.418], [-8.019, 8.019, -1.418], [0.0, 0.0, -1.418], [-8.019, 6.015, 0.0], [0.0, 6.015, 0.0], [-4.01, 6.015, 0.0], [-8.019, 10.024, 0.0], [0.0, 2.005, 0.0], [-2.005, 6.015, 1.418], [2.005, 2.005, 1.418], [-2.005, 2.005, 1.418], [-6.015, 6.015, 1.418], [-6.015, 10.024, 1.418], [-2.005, 8.019, 2.835], [2.005, 4.01, 2.835], [-2.005, 4.01, 2.835], [-6.015, 8.019, 2.835], [-10.024, 8.019, 2.835], [0.0, 4.01, 4.253], [-8.019, 8.019, 4.253], [0.0, 0.0, 4.253], [-4.01, 4.01, 4.253], [-4.01, 8.019, 4.253], [-0.035, 6.021, 5.653], [-8.024, 10.024, 5.634], [-0.006, 2.014, 5.713], [-3.985, 6.008, 5.648], [-8.029, 6.01, 5.709], [-2.013, 6.005, 7.095], [-2.086, 2.042, 7.088], [-5.951, 5.986, 7.073], [-6.091, 10.054, 7.11], [-9.962, 9.998, 7.108], [-6.023, 7.998, 8.465], [2.006, 4.031, 8.466], [-1.999, 7.976, 8.537], [-2.03, 4.058, 8.581], [-10.03, 8.022, 8.603], [-4.046, 8.741, 9.662], [0.043, 3.29, 9.678], [-7.964, 7.183, 9.684], [-0.062, 0.836, 9.691], [-4.041, 3.999, 10.027], [-5.129, 5.13, 11.914], [-3.005, 2.877, 11.946], [-4.248, 8.257, 11.968], [0.164, 3.79, 11.977], [-0.683, 0.638, 11.99], [-7.432, 7.39, 11.998], [-2.043, 6.018, 11.99], [-9.625, 9.586, 12.01], [-6.491, 10.464, 12.026], [-5.585, 6.927, 13.44], [-1.162, 2.46, 13.454], [-2.459, 7.832, 13.455], [1.96, 3.36, 13.476], [-0.267, 5.565, 13.482], [-8.704, 6.016, 13.496], [-7.826, 9.163, 13.487], [-10.931, 8.263, 13.481], [-3.364, 4.696, 13.475], [-3.797, 6.498, 15.122], [0.64, 2.036, 15.128], [-6.906, 5.603, 15.119], [-6.027, 8.712, 15.13], [1.539, 5.151, 15.124], [-1.581, 4.254, 15.13], [-4.687, 3.376, 15.131], [-8.259, 10.956, 15.147], [-9.14, 7.831, 15.149], [-5.59, 6.92, 16.717], [-2.468, 7.813, 16.719], [-7.822, 9.162, 16.737], [-8.707, 6.034, 16.724], [1.976, 3.36, 16.725], [-10.938, 8.26, 16.737], [-0.255, 5.59, 16.721], [-1.152, 2.464, 16.72], [-3.37, 4.699, 16.728], [-5.162, 5.132, 18.365], [-2.044, 6.023, 18.363], [-7.387, 7.359, 18.362], [-4.268, 8.248, 18.361], [-9.618, 9.589, 18.367], [-6.493, 10.479, 18.366], [0.178, 3.792, 18.361], [-0.711, 0.676, 18.364], [-2.94, 2.901, 18.364], [-5.597, 6.93, 19.976], [-2.48, 7.818, 19.977], [-7.821, 9.153, 19.977], [-8.711, 6.034, 19.978], [1.972, 3.362, 19.978], [-10.944, 8.263, 19.978], [-0.251, 5.582, 19.978], [-1.145, 2.469, 19.978], [-3.367, 4.694, 19.977], [-3.806, 6.491, 21.589], [-4.695, 3.367, 21.589], [-6.029, 8.725, 21.592], [-6.921, 5.604, 21.591], [-8.261, 10.947, 21.591], [-9.148, 7.832, 21.59], [1.544, 5.152, 21.595], [0.651, 2.035, 21.592], [-1.576, 4.259, 21.594], [-5.597, 6.929, 23.229], [-2.478, 7.813, 23.218], [-7.83, 9.161, 23.232], [-8.713, 6.045, 23.234], [1.976, 3.355, 23.235], [-10.946, 8.264, 23.226], [-0.253, 5.581, 23.229], [-1.138, 2.465, 23.237], [-3.379, 4.698, 23.218]]}}], "notes_on_the_results": {"notes": ["the search could add or remove atoms at the chemical potentials given, as if from a reservoir, and the interface energy includes what that gained; had the two crystals been their only source, with pure elements left over, the same cells would give 2.41 J/m², or less if those elements reacted in turn", "the calculated gap is 0.2 to 0.4 eV narrower than the measured one"]}, "run_times": ["structure search with the learned potential PET-MAD, 3 runs (100 to 174 atoms): 619 to 982 s each on 16 vCPUs (AMD EPYC).", "r²SCAN relaxation in our DFT code, 2 runs (100 to 174 atoms): 170 to 199 s each on 16 vCPUs (AMD EPYC, Intel Xeon).", "r²SCAN single point in our DFT code (100 atoms): 474 s on 16 vCPUs (AMD EPYC).", "r²SCAN single point in our DFT code (174 atoms): 201 s on 60 vCPUs (AMD EPYC)."]}